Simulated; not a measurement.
{"formula": "C5H8N4O3", "space_group": "P2_1", "property": "electric field gradients and quadrupole couplings", "method": {"name": "r²SCAN+rVV10", "program": "dft", "known_error": "In our tests on 74 crystals, 83 quadrupole couplings of various elements lay typically 10% from the measured ones, and within 25% four times in five, though small ones can be far off."}, "notes": ["The gradients are for atoms at rest. Vzz is the tensor's principal value of largest size. A coupling is the size of eQVzz/h, for the isotope's tabulated quadrupole moment Q (Stone, IAEA, INDC(NDS)-0833, 2021). A site's number counts its element's sites in the structure's order.", "Our tests had no ²H, and no ¹⁴N in a molecule. Where water or a CH₃, NH₃ or NH₄ group turns, a measured coupling is an average, and can be far smaller.", "The remaining notes are on the crystal's structure and ground state.", "In a crystal of molecules, the gap in r²SCAN+rVV10 was typically 35 to 45% narrower than by G₀W₀ in our tests."], "caution": "Some of these results are doubtful; see the notes after them.", "structure": {"cell": {"a": 3.525, "b": 9.967, "c": 10.132, "beta": 93.22}, "sites": [["C", "2a", -0.0106, 0, 0.3448], ["C", "2a", 0.0779, 0.1364, 0.3458], ["C", "2a", 0.1571, 0.6556, 0.8808], ["C", "2a", 0.1792, 0.4449, 0.7692], ["C", "2a", 0.2553, 0.5205, 0.8829], ["H", "2a", 0.0538, 0.9412, 0.4327], ["H", "2a", 0.0801, 0.8294, 0.9802], ["H", "2a", 0.0646, 0.3103, 0.2322], ["H", "2a", 0.2657, 0.7007, 0.0755], ["H", "2a", 0.2502, 0.3391, 0.7695], ["H", "2a", 0.3355, 0.1487, 0.5291], ["H", "2a", 0.3876, 0.4786, 0.9723], ["H", "2a", 0.3291, 0.2974, 0.4379], ["O", "2a", 0.1236, 0.4768, 0.1868], ["O", "2a", 0.3759, 0.6616, 0.2624], ["O", "2a", 0.4606, 0.4776, 0.3737], ["N", "2a", -0.0004, 0.2089, 0.2334], ["N", "2a", 0.2194, 0.7407, 0.9835], ["N", "2a", 0.2308, 0.2028, 0.4506], ["N", "2a", 0.3204, 0.539, 0.2745]], "relaxed_in": "r²SCAN+rVV10", "starting_structure": "a measured one from the Crystallography Open Database"}, "values": {"sites": {"C1": {"Vzz_1e21_V_per_m2": -0.98, "asymmetry": 0.81}, "C2": {"Vzz_1e21_V_per_m2": -2.94, "asymmetry": 0.6}, "C3": {"Vzz_1e21_V_per_m2": -2.9, "asymmetry": 0.59}, "C4": {"Vzz_1e21_V_per_m2": 4.22, "asymmetry": 0.06}, "C5": {"Vzz_1e21_V_per_m2": -0.84, "asymmetry": 0.73}, "H1": {"Vzz_1e21_V_per_m2": 2.94, "asymmetry": 0.09, "isotope": "2H", "quadrupole_coupling_size_MHz": 0.203, "highest_NQR_line_MHz": 0.157}, "H2": {"Vzz_1e21_V_per_m2": 3.64, "asymmetry": 0.18, "isotope": "2H", "quadrupole_coupling_size_MHz": 0.252, "highest_NQR_line_MHz": 0.2}, "H3": {"Vzz_1e21_V_per_m2": 2.48, "asymmetry": 0.25, "isotope": "2H", "quadrupole_coupling_size_MHz": 0.171, "highest_NQR_line_MHz": 0.139}, "H4": {"Vzz_1e21_V_per_m2": 3.17, "asymmetry": 0.19, "isotope": "2H", "quadrupole_coupling_size_MHz": 0.219, "highest_NQR_line_MHz": 0.175}, "H5": {"Vzz_1e21_V_per_m2": 2.78, "asymmetry": 0.04, "isotope": "2H", "quadrupole_coupling_size_MHz": 0.192, "highest_NQR_line_MHz": 0.146}, "H6": {"Vzz_1e21_V_per_m2": 3.39, "asymmetry": 0.17, "isotope": "2H", "quadrupole_coupling_size_MHz": 0.234, "highest_NQR_line_MHz": 0.185}, "H7": {"Vzz_1e21_V_per_m2": 2.92, "asymmetry": 0.1, "isotope": "2H", "quadrupole_coupling_size_MHz": 0.202, "highest_NQR_line_MHz": 0.156}, "H8": {"Vzz_1e21_V_per_m2": 3.33, "asymmetry": 0.19, "isotope": "2H", "quadrupole_coupling_size_MHz": 0.23, "highest_NQR_line_MHz": 0.184}, "O1": {"Vzz_1e21_V_per_m2": 21.7, "asymmetry": 0.72, "isotope": "17O", "quadrupole_coupling_size_MHz": 13.4, "highest_NQR_line_MHz": 3.72}, "O2": {"Vzz_1e21_V_per_m2": 21.1, "asymmetry": 0.87, "isotope": "17O", "quadrupole_coupling_size_MHz": 13.0, "highest_NQR_line_MHz": 3.53}, "O3": {"Vzz_1e21_V_per_m2": 21.6, "asymmetry": 0.77, "isotope": "17O", "quadrupole_coupling_size_MHz": 13.3, "highest_NQR_line_MHz": 3.66}, "N1": {"Vzz_1e21_V_per_m2": -5.57, "asymmetry": 0.59, "Vzz_axis": "at 90° to the line to its nearest atom, an H", "isotope": "14N", "quadrupole_coupling_size_MHz": 2.75, "highest_NQR_line_MHz": 2.47}, "N2": {"Vzz_1e21_V_per_m2": -8.18, "asymmetry": 0.35, "Vzz_axis": "at 80° to the line to its nearest atom, an H", "isotope": "14N", "quadrupole_coupling_size_MHz": 4.04, "highest_NQR_line_MHz": 3.39}, "N3": {"Vzz_1e21_V_per_m2": -7.75, "asymmetry": 0.37, "Vzz_axis": "at 82° to the line to its nearest atom, an H", "isotope": "14N", "quadrupole_coupling_size_MHz": 3.83, "highest_NQR_line_MHz": 3.22}, "N4": {"Vzz_1e21_V_per_m2": 0.36, "asymmetry": 0.48, "Vzz_axis": "at 78° to its shortest bond (to O)", "isotope": "14N", "quadrupole_coupling_size_MHz": 0.177, "highest_NQR_line_MHz": 0.154}}}, "ground_state": {"method": "r²SCAN+rVV10", "program": "dft", "energy_above_hull_meV_per_atom": 312, "magnetic_order": "none"}, "notes_on_the_results": {"notes": ["By Löwdin's projections, N1's p orbital along the axis of Vzz holds 1.53 electrons, and the two across it 1.25 each on average; N2's p orbital along the axis of Vzz holds 1.69 electrons, and the two across it 1.28 each on average; N3's p orbital along the axis of Vzz holds 1.67 electrons, and the two across it 1.29 each on average. These counts move charge from anions to cations, so they compare only between sites with like neighbours, and to about 0.03 electron. In our tests such counts followed large changes of a gradient, but not always those of about 10%.", "Where the asymmetry is near 1, Vzz's sign and axis say little.", "The remaining notes are on the crystal's structure and ground state.", "The crystal's relaxation moved far from the starting structure.", "Its volume ends 8% smaller than in the measured structure from which it began. The calculation leaves out thermal and zero-point expansion."]}, "run_times": {"this_property": ["r²SCAN+rVV10 single point with electric field gradients (40 atoms, 108 k-points): 20 s on 16 vCPUs (AMD EPYC).", "r²SCAN+rVV10 single point (40 atoms, 108 k-points): 26 s on 16 vCPUs (AMD EPYC).", "Together these used 12 vCPU-minutes."]}}